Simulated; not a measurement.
{"formula": "MnH2F6", "space_group": "C2/c", "property": "refractive index and optical absorption", "method": {"name": "r²SCAN+U+rVV10 by independent particles, moved to HSE06's gap, without excitons, local fields, phonons or spin–orbit coupling", "program": "dft", "known_error": "We have no test on magnets, and in our tests on 54 other crystals with direct gaps over 1.2 eV, it missed the refractive index measured below the gap by 3% on average."}, "notes": ["In a magnet one shift for all transitions is crude, and those within an ion's own shell, which colour many such crystals, are missing. Local fields would lower the index and the absorption most for light polarised perpendicular to its chains.", "The onsets share the error of HSE06's gap. In our tests on 44 magnetic insulators of 3d metals, HSE06 missed the measured gap, mostly an edge of absorption, by 0.7 eV on average, and was usually too wide.", "Coordinates of k are in the reciprocal axes of the conventional cell.", "The remaining notes are on the crystal's structure and ground state.", "In our tests on five chlorides and bromides, the gap in r²SCAN with a U was up to 1.5 eV too narrow. We have tested no fluoride, whose gap may be several eV too narrow.", "r²SCAN+U+rVV10 can choose the wrong magnetic order, or give one to a crystal that really has none."], "caution": "The crystal's structure or ground state is in some doubt; see the notes after the results.", "structure": {"cell": {"a": 9.71, "b": 8.416, "c": 4.724, "beta": 97.43}, "sites": [["Mn", "4e", 0, 0.1018, 0.25], ["H", "8f", 0.1333, 0.48, 0.8166], ["F", "8f", 0.1027, 0.0713, 0.6017], ["F", "8f", 0.1107, 0.2369, 0.1326], ["F", "8f", 0.1358, 0.4339, 0.6337]], "relaxed_in": "r²SCAN+U+rVV10 (U = 1.7 eV on Mn)", "starting_structure": "a calculated one from the Alexandria database"}, "values": {"refractive_index_at_long_wavelengths": 1.57, "electronic_permittivity": 2.46, "refractive_index_at_589_nm": 1.59, "refractive_index_at_589_nm_by_polarisation": {"at 38° from a": 1.54, "along b": 1.6, "at 30° from c": 1.63}, "birefringence_at_long_wavelengths": 0.087, "birefringence_at_589_nm": 0.093, "abbe_number": 33, "onset_of_direct_absorption_at_1_per_μm_eV": 4.49, "onset_above_band_gap_eV": 0.03, "onset_of_direct_absorption_at_10_per_μm_eV": 6.08, "direct_absorption_at_589_nm_per_μm": 0, "efficiency_of_an_ideal_solar_cell_0.5_μm_thick_by_direct_absorption_percent": 0.0}, "ground_state": {"method": "r²SCAN+U+rVV10", "program": "dft", "energy_above_hull_meV_per_atom": 33, "magnetic_order": "ferromagnetic", "kind_of_order_is_decided_in_this_method": false}, "notes_on_the_results": {"notes": ["Every transition is moved up by 1.64 eV, which makes the least direct gap 4.49 eV, as in HSE06. The band gap in HSE06 is 4.46 eV, and without phonons nothing is absorbed between the two.", "The transition across r²SCAN+U+rVV10's least direct gap, at the zone-boundary point k = (0.5, 0.5, 0), is weak: its Kane energy 2|p|²/m is 0.03 eV, as a mean over polarisations. The first transition at that point whose mean Kane energy is 1 eV or more lies 2.75 eV higher.", "Some polarisation reaches 1 per μm at 4.49 eV, and at 4.88 eV all of them do, a spread of 0.38 eV. The first polarisation lies along b and the last at 30° from a, 90° apart.", "Up to 11 eV, the mean ε₂, smoothed by 0.1 eV, has peaks of 2.1 at 6.4 eV, 4.9 at 7.7 eV and 2.9 at 9.2 eV.", "The remaining notes are on the crystal's structure and ground state.", "The magnetic order is undecided, since the lowest states are too close to rank with confidence."]}, "run_times": {"this_property": ["HSE06 single point with band energies (18 atoms, 45 k-points, bands at 6 k-points, spin-polarised): 36 s on 16 vCPUs (Intel Xeon).", "r²SCAN+U+rVV10 single point with independent-particle optics (18 atoms, 224 k-points, 112-point k-mesh for the optics, 118 bands, k·p interpolation between the k-points, spin-polarised): 20 s on 16 vCPUs (AMD EPYC).", "r²SCAN+U+rVV10 single point with independent-particle optics (18 atoms, 224 k-points, 1 k-point for the optics, 37 empty bands, spin-polarised): 19 s on 16 vCPUs (AMD EPYC).", "Together these used 20 vCPU-minutes."]}}